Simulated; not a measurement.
{"formula": "Nb8Ga", "space_group": "Fmmm", "property": "electric field gradients and quadrupole couplings", "method": {"name": "r²SCAN", "program": "dft", "known_error": "In our tests on 74 crystals, 83 quadrupole couplings of various elements lay typically 10% from the measured ones, and within 25% four times in five, though small ones can be far off."}, "notes": ["The gradients are for atoms at rest. Vzz is the tensor's principal value of largest size. A coupling is the size of eQVzz/h, for the isotope's tabulated quadrupole moment Q (Stone, IAEA, INDC(NDS)-0833, 2021). A site's number counts its element's sites in the structure's order."], "caution": "Some of these results are doubtful; see the notes after them.", "structure": {"cell": {"a": 4.608, "b": 9.84, "c": 14.074}, "sites": [["Nb", "8h", 0, 0.3296, 0], ["Nb", "8i", 0, 0, 0.3381], ["Nb", "16m", 0, 0.1649, 0.1658], ["Ga", "4a", 0, 0, 0]], "relaxed_in": "r²SCAN", "starting_structure": "a calculated one from the Alexandria database"}, "values": {"sites": {"Nb1": {"Vzz_1e21_V_per_m2": -2.42, "asymmetry": 0.63, "isotope": "93Nb", "quadrupole_coupling_size_MHz": 18.7, "highest_NQR_line_MHz": 3.01}, "Nb2": {"Vzz_1e21_V_per_m2": -3.43, "asymmetry": 0.94, "isotope": "93Nb", "quadrupole_coupling_size_MHz": 26.5, "highest_NQR_line_MHz": 4.09}, "Nb3": {"Vzz_1e21_V_per_m2": -2.25, "asymmetry": 0.4, "isotope": "93Nb", "quadrupole_coupling_size_MHz": 17.4, "highest_NQR_line_MHz": 2.86}, "Ga": {"Vzz_1e21_V_per_m2": -1.0, "asymmetry": 0.95, "Vzz_axis": "along c", "isotope": "69Ga", "quadrupole_coupling_size_MHz": 4.15, "highest_NQR_line_MHz": 2.37}}}, "ground_state": {"method": "r²SCAN", "program": "dft", "energy_above_hull_meV_per_atom": 67, "magnetic_order": "none"}, "notes_on_the_results": {"notes": ["By Löwdin's projections, Ga's p orbital along the axis of Vzz holds 0.85 electrons, and the two across it 0.82 each on average. These counts move charge from anions to cations, so they compare only between sites with like neighbours, and to about 0.03 electron. In our tests an imbalance of under 0.2 electron followed the gradient poorly.", "At Nb1, Nb2 and Nb3, a coarser mesh of k-points may change the gradient by up to a quarter, or by 0.04 × 10²¹ V/m² where it is small.", "Where the asymmetry is near 1, Vzz's sign and axis say little."]}, "run_times": {"this_property": ["r²SCAN single point with electric field gradients, 2 runs (9 atoms): 13 s (1,372 k-points) and 34 s (2,592 k-points) on 16 vCPUs.", "r²SCAN single point (9 atoms, 648 k-points): 56 s on 4 vCPUs (Intel Xeon).", "Together these used 16 vCPU-minutes."]}}